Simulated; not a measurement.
{"formula": "RbC2AsO6", "space_group": "C2/c", "property": "refractive index and optical absorption", "method": {"name": "r²SCAN by independent particles, moved to HSE06's gap, without excitons, local fields, phonons or spin–orbit coupling", "program": "dft", "known_error": "In our tests on 54 crystals with direct gaps over 1.2 eV, it missed the refractive index measured below the gap by 3% on average, while Abbe numbers were about a quarter too high, and absorption near the edge was often only half the measured."}, "notes": ["Local fields, which are strong in a molecule or a molecular ion, would lower the index most along its bonds, and can halve the birefringence, though they hardly changed a carbonate's.", "The onsets share the error of HSE06's gap. In our tests on 19 crystals other than halides to which it gave over 6 eV, HSE06 missed the measured gap, mostly an edge of absorption, by 0.65 eV on average, and was usually too narrow.", "Coordinates of k are in the reciprocal axes of the conventional cell.", "The remaining notes are on the crystal's structure and ground state.", "The gap in r²SCAN is typically 20 to 30% too narrow, by our tests."], "caution": "The crystal's structure or ground state is in some doubt; see the notes after the results.", "structure": {"cell": {"a": 10.533, "b": 7.923, "c": 9.019, "beta": 121.95}, "sites": [["Rb", "4e", 0, 0.0592, 0.25], ["As", "4e", 0, 0.5754, 0.25], ["C", "8f", 0.2186, 0.416, 0.3257], ["O", "8f", 0.0839, 0.4187, 0.1725], ["O", "8f", 0.172, 0.1589, 0.6538], ["O", "8f", 0.2904, -0.0042, 0.558]], "relaxed_in": "r²SCAN", "starting_structure": "a guess, made by putting other elements into a known structure and scaling its cell"}, "values": {"refractive_index_at_long_wavelengths": 1.61, "electronic_permittivity": 2.61, "refractive_index_at_589_nm": 1.63, "refractive_index_at_589_nm_by_polarisation": {"along b": 1.56, "at 10° from c": 1.58, "nearly perpendicular to the bc plane": 1.76}, "birefringence_at_long_wavelengths": 0.187, "birefringence_at_589_nm": 0.201, "abbe_number": 45, "onset_of_direct_absorption_at_1_per_μm_eV": 6.31, "onset_above_band_gap_eV": 0.11, "onset_of_direct_absorption_at_10_per_μm_eV": 6.39, "direct_absorption_at_589_nm_per_μm": 0, "efficiency_of_an_ideal_solar_cell_0.5_μm_thick_by_direct_absorption_percent": 0.0}, "ground_state": {"method": "r²SCAN", "program": "dft", "energy_above_hull_meV_per_atom": 65, "magnetic_order": "none"}, "notes_on_the_results": {"notes": ["Every transition is moved up by 1.10 eV, which makes the least direct gap 6.31 eV, as in HSE06. The band gap in HSE06 is 6.20 eV, and without phonons nothing is absorbed between the two.", "The transition across r²SCAN's least direct gap, at the zone-boundary point k = (1, 0, 0), is weak: its Kane energy 2|p|²/m is 0.28 eV, as a mean over polarisations. The first transition at that point whose mean Kane energy is 1 eV or more lies 1.01 eV higher. But absorption is strong just above that gap, so the transition across the least direct gap doesn't describe the edge.", "Some polarisation reaches 1 per μm at 6.31 eV, and at 6.40 eV all of them do, a spread of 0.10 eV. The first polarisation lies at 45° from c and the last along b, 90° apart.", "Up to 13 eV, the mean ε₂, smoothed by 0.1 eV, has 6 peaks, of which the lowest in energy and the most prominent are 2.3 at 7.3 eV, 3.1 at 7.9 eV, 3.2 at 8.4 eV and 3.2 at 8.9 eV.", "The remaining notes are on the crystal's structure and ground state.", "The crystal's relaxation moved far from the starting structure."]}, "run_times": {"this_property": ["HSE06 single point with band energies (20 atoms, 16 k-points, bands at 4 k-points): 16 s on 16 vCPUs (Intel Xeon).", "r²SCAN single point with independent-particle optics (20 atoms, 60 k-points, 134 bands, k·p interpolation between the k-points): 63 s on 4 vCPUs (Intel Xeon).", "r²SCAN single point with independent-particle optics (20 atoms, 60 k-points, 1 k-point for the optics, 41 empty bands): 37 s on 4 vCPUs (Intel Xeon).", "Together these used 11 vCPU-minutes."]}}